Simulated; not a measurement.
{"property": "capture of carriers at a defect's level", "host": "monoclinic HfO₂", "formula": "HfO2", "space_group": "P2_1/c", "defect": "Al on a site of Hf next to Si on a site of Hf", "symbol": "Al_Hf–Si_Hf", "level": "(-1/-2)", "method": "Every value is calculated by DFT, and not measured, in our plane-wave PAW DFT code. Each is under its method's name: the screened hybrid HSE06; DD-r²SCAN, which is r²SCAN with a share of 1/ε∞ = 0.22 of unscreened exact exchange; the middle-range hybrid HISS; or plain r²SCAN, whose gap is too narrow. The cell has 144 sites, on r²SCAN's lattice, with one mean-value k-point and smooth cutoffs centred on 510 eV (HSE06 and HISS) and 540 eV (DD-r²SCAN and r²SCAN). Each charge's start came from a search of many sites, shapes and spins in r²SCAN and HSE06, on an earlier build. HSE06 relaxed those starts. To find two states that a downhill path joins, one charge's structure is then given the other charge and relaxed. Each method relaxed both states at those spins, and followed each along the line through the minima, with closed shells kept unpolarised. Lower electronic states were searched for at both minima's structures, and not at the other points. The points take a looser SCF tolerance than the default, which moved a test's energy by under 0.2 meV. Where the carrier leaves its orbital on the defect, the difference of the two curves is extended as a straight line. Levels have Kumagai and Oba's correction (Phys. Rev. B 89, 195205), and count from that method's own band edges. The ions beyond the cell are added, as a second vibration that a point charge displaces, to the relaxation energies, Huang–Rhys factors, light, barriers and cross-sections. Cross-sections follow Alkauskas, Yan and Van de Walle (Phys. Rev. B 90, 075202), on each method's anharmonic curves. All take HSE06's electron–phonon coupling with the bands within 26 meV of the edge, uncorrected for the cell's charge, and a point charge's Sommerfeld factor at HSE06's harmonic mean mass. That analysis is by our own code. There is no spin–orbit coupling, dispersion term, vibrational entropy or narrowing of the gap by vibrations.", "lab_check": {"result": "This kind missed most of the marks that were set before it was compared with measurements. Only its levels passed. The figures are HSE06's, mostly for Si, Ge and GaN, and no gate oxide or silicon nitride was checked.", "levels": "Passed in HSE06 and DD-r²SCAN, and missed in the other two. 55 of 57 were found, and missed by 0.13 eV on average (10% of the gap), and by up to 0.67. DD-r²SCAN's missed by 0.13, HISS's by 0.18 and r²SCAN's by 0.28. Differences within a host missed by 0.14 eV, which is 90% of their mean size, though those over 0.2 eV had the right sign in 93% of pairs. The only three in oxides (Ga₂O₃ and ZnO) were all about 0.4 eV too shallow (34 to 71% of their depth). HSE06's gaps of GaN and AlN are 8% too narrow, and the other hybrids' 5 to 16% too wide. Oxides' gaps may be further off.", "relaxation_energies": "Missed. 20 were too large by 0.17 eV on average (53% of the measured mean), as an offset and not a factor, and the other hybrids' were larger still. In GaN about 0.07 eV of that comes from how the measured ones are defined. Changes within a host were good to 28%, and those over 0.1 eV had the right sign in 96% of pairs. Ten phonon energies were 37% too low, largely as they leave out the ions beyond the cell.", "light": "Missed. All 16 energies were too low, by 0.45 eV on average (17%; DD-r²SCAN's missed by 12% and HISS's by 11%) and by up to 1.3 in ZnO, though changes over 0.2 eV within a host all had the right sign. Ten widths in GaN were within 11% on average, but their order was unreliable.", "cross_sections": "Missed badly. 30 of 44 got a value. The 16 that release under three times their relaxation energy were off by a median factor of 10, and by up to 10⁵. The other 14 were off by a median factor of about 6,000, and by up to 10¹⁰ or more, nearly all too low, as were all 7 at attractive centres.", "barriers": "Missed. The cross-sections' own had a value for only 11, which missed by 0.02 eV on average, or as much as their size. Of the 16 classical barriers on the curves, 8 were under 0.1 eV, and the rest were 0.12 to 2.3 eV. So a high barrier or a small cross-section here doesn't show that the real capture is slow."}, "known_error": "A random sample, of 69 levels of 25 defects, was repeated in HSE06 in a cell about twice as large, at one k-point. In gaps over 2 eV the levels moved by 0.3% of the gap on average, the relaxation energies by 1.5% of their mean and the barriers by 5% of theirs. In narrower gaps those were 1.3%, 7% and 27%, the last mostly in a few cases. Cross-sections typically moved under twofold, but at worst by over 10⁵ (in Ge). By the later, fuller set of those repeats, about one in nine distances between the minima, and one in seven Huang–Rhys factors, moved by 10% or more. Searching 26 crossings in all coordinates changed their barriers by about 20% of their mean, and lowered 5 by over 0.1 eV. In a small cell, VASP's HSE06 repeated 172 sums of the two relaxation energies to 0.3% of their mean in the wider gaps, and to 0.5% in the narrower. In one more it ended in another electronic state, and was 55% higher. A barrier that rests on an extended curve is rough. Searching 61 defects again, with three times the random moves, found a lower state at 7 of their 183 stable charges (4%).", "definitions": "Q is the mass-weighted distance along the straight line from the higher charge's minimum (x = 0) to the lower's (x = 1). A charge's relaxation energy is its energy at the other's structure above its own minimum. Its phonon energy is from the cell's curvature along Q about that minimum, and its Huang–Rhys factor counts the phonons in its relaxation. A barrier on the curves is the least classical energy at which the two states meet, with the carrier at its band's edge. Tunnelling or a crossing off the line can make a real activation energy far lower, and a repulsive centre's field adds to it. Marcus's is (released − λ)²/4λ, for the mean relaxation energy λ, where the two are within twofold. A capture is inverted if it releases more than the final charge's relaxation energy. Light's energies are vertical ones, between the level and that band's edge. They're given where they lie in the gap and both charges keep the carrier on the defect, and don't show that it glows. A width is at half height, for a Gaussian. It takes one vibration along the line for all those in the cell, and so is narrower than they would give wherever soft and stiff ones both take part. A cross-section is for direct capture by many phonons alone, into one final structure, and is the coefficient over √(3kT/m), with the density-of-states mass. It leaves out capture through excited or hydrogen-like states, other vibrations, Auger capture and light, so a real one can be far larger. The carrier is taken to be in its band, though many oxides trap holes by themselves. A host's atom between the sites, with an empty site beside it, has sometimes just swung aside by about 1 Å, with its bonds whole. A small v is a vacancy.", "notes_with_values_in_HSE06_unless_they_name_another_method": ["In this host HSE06 traps a hole with no defect, about 0.11 eV from its band's edge. So a defect binds one only by as much as its level is deeper than that.", "Some of these results are doubtful; see the notes after them."], "band_gap_eV": {"HSE06": 5.72, "DD-r²SCAN": 6.58, "HISS": 6.58, "r²SCAN": 4.59}, "level_above_valence_band_eV": {"HSE06": 5.68, "DD-r²SCAN": 6.17, "HISS": 6.42, "r²SCAN": 4.81}, "distance_between_the_minima_u½Å": {"HSE06": 2.36, "DD-r²SCAN": 2.46, "HISS": 2.44, "r²SCAN": 2.14}, "longest_move_of_an_atom_Å": {"HSE06": 0.18, "DD-r²SCAN": 0.18, "HISS": 0.18, "r²SCAN": 0.17}, "part_of_each_relaxation_energy_from_ions_beyond_the_cell_eV": 0.28, "states": [{"charge": -1, "net_spin_μB": 0, "structure_in_HSE06": "One Al lies 0.34 Å from a 7-fold site of Hf, with 6 O at 1.85 to 2.01 Å. One Si lies 0.74 Å from a 7-fold site of Hf, with 4 O at 1.65 to 1.67 Å. Those two atoms are 3.16 Å apart.", "relaxation_energy_eV": {"HSE06": 1.02, "DD-r²SCAN": 1.1, "HISS": 1.11, "r²SCAN": 0.88}, "phonon_energy_meV": {"HSE06": 33, "DD-r²SCAN": 33, "HISS": 34, "r²SCAN": 33}, "Huang_Rhys_factor": {"HSE06": 26.0, "DD-r²SCAN": 28.0, "HISS": 28.0, "r²SCAN": 22.0}}, {"charge": -2, "net_spin_μB": 1, "structure_in_HSE06": "One Al lies 0.36 Å from a 7-fold site of Hf, with 6 O at 1.85 to 2.02 Å. One Si lies 0.76 Å from a 7-fold site of Hf, with 4 O at 1.65 to 1.66 Å. Those two atoms are 3.14 Å apart.", "relaxation_is_a_rough_one_from_an_extended_curve_in": "HSE06, DD-r²SCAN, HISS and r²SCAN", "relaxation_energy_eV": {"HSE06": 0.81, "DD-r²SCAN": 0.92, "HISS": 0.93, "r²SCAN": 0.75}, "phonon_energy_meV": {"HSE06": 29, "DD-r²SCAN": 31, "HISS": 31, "r²SCAN": 26}, "Huang_Rhys_factor": {"HSE06": 21.0, "DD-r²SCAN": 24.0, "HISS": 24.0, "r²SCAN": 21.0}}], "electron_capture": {"reaction": "Al_Hf–Si_Hf(-1) + e⁻ → Al_Hf–Si_Hf(-2)", "centre": "repulsive", "energy_released_eV": {"HSE06": 0.04, "DD-r²SCAN": 0.41, "HISS": 0.15, "r²SCAN": -0.23}, "barrier_rests_on_an_extended_curve_in": "HSE06, DD-r²SCAN, HISS and r²SCAN", "barrier_on_the_curves_eV": {"DD-r²SCAN": 0.07}, "Marcus's_barrier_eV": {"HSE06": 0.21, "DD-r²SCAN": 0.09, "HISS": 0.19, "r²SCAN": 0.33}, "absorbed_light_that_frees_the_carrier_eV": {"HSE06": 1.06, "DD-r²SCAN": 1.51, "HISS": 1.27, "r²SCAN": 0.65}, "direct_multiphonon_cross_section_at_300_K_cm²": {"HSE06": 2.8e-19, "DD-r²SCAN": 4.1e-17, "HISS": 7.6e-19, "r²SCAN": 7.3e-22}, "its_range_among_the_hybrids_in_decades": 2.2, "in_HSE06": {"coupling_eV_per_u½Å": 0.067, "coupling_taken_at": "Al_Hf–Si_Hf(-2)", "Sommerfeld_factor_at_300_K": 0.009, "coefficient_at_300_K_cm³_per_s": 2.6e-12, "cross_section_cm²": {"150 K": 1e-21, "450 K": 3.2e-18}, "its_activation_energy_near_300_K_eV": 0.18}}, "hole_capture": {"reaction": "Al_Hf–Si_Hf(-2) + h⁺ → Al_Hf–Si_Hf(-1)", "centre": "attractive", "energy_released_eV": {"HSE06": 5.68, "DD-r²SCAN": 6.17, "HISS": 6.42, "r²SCAN": 4.81}, "barrier_on_the_curves_eV": {"HSE06": "over 2.5", "DD-r²SCAN": "over 2.5", "HISS": "over 2.5", "r²SCAN": "over 2.5"}, "Marcus's_barrier_eV": {"HSE06": "over 2.5", "DD-r²SCAN": "over 2.5", "HISS": "over 2.5", "r²SCAN": "over 2.5"}, "emitted_light_eV": {"HSE06": 4.66, "DD-r²SCAN": 5.07, "HISS": 5.31, "r²SCAN": 3.93}, "its_width_at_0_K_eV": {"HSE06": 0.53, "DD-r²SCAN": 0.55, "HISS": 0.55, "r²SCAN": 0.52}, "doubts_on_the_cross_section": "In HSE06 the capture releases over three times its relaxation energy, where one vibration gives far too little, and other routes usually take over. The coupling along the line is very weak, as it is where symmetry forbids it, so other vibrations, or a band just past the edge, may carry the capture. An attractive centre often captures much faster through its hydrogen-like states.", "direct_multiphonon_cross_section_at_300_K_cm²": {"HSE06": "under 1e-24", "DD-r²SCAN": "under 1e-24", "HISS": "under 1e-24", "r²SCAN": "under 1e-24"}, "in_HSE06": {"coupling_eV_per_u½Å": 0.0004, "coupling_taken_at": "Al_Hf–Si_Hf(-2)", "Sommerfeld_factor_at_300_K": 30.0}}, "agreement_between_methods": {"the_level_lies": {"in the gap's upper half": "HSE06, DD-r²SCAN and HISS", "outside the gap": "r²SCAN"}, "the_lower_barrier_on_the_curves_is": {"the electron's": "HSE06, DD-r²SCAN, HISS and r²SCAN"}, "the_electron's_capture_is": {"not inverted": "HSE06, DD-r²SCAN, HISS and r²SCAN"}, "the_hole's_capture_is": {"inverted": "HSE06, DD-r²SCAN, HISS and r²SCAN"}, "range_of_λ_among_the_hybrids_as_percent_of_its_mean": 11}, "atoms_in_HSE06": {"orbital_that_takes_the_carrier": "By Löwdin's projections at x = 0.5 and one k-point, which can make like atoms differ, it has 36% on Hf1 (mostly d), 16% on Hf3 (mostly d) and 10% on Hf2 (mostly d), and 21% on the half of the atoms that is furthest from the defect.", "bonds_and_near_distances_that_change_most_Å_from_-1_to_-2": ["Hf1–Hf3 3.46 → 3.30", "O13–Hf4 2.274 → 2.137", "Hf1–O14 2.165 → 2.248", "Hf1–O16 2.245 → 2.328", "Hf1–O12 2.010 → 2.074", "Hf3–O11 2.307 → 2.251", "Hf3–O15 2.032 → 2.086"], "columns": "atom | place at x = 0, in Å from the defect's middle | move to x = 1, in Å | moments at x = 0 and 1, in μB | Bader charges likewise", "nearest_atoms": ["Al1 | -0.35 -0.94 1.22 | 0.00 -0.01 0.01 | 0.00 0.00 | 2.59 2.59", "Si1 | 0.35 0.94 -1.22 | -0.01 -0.02 0.02 | 0.00 0.01 | 3.28 3.28", "O1 | 1.03 -0.10 -2.30 | -0.01 -0.01 0.01 | 0.00 0.00 | -1.55 -1.55", "O2 | 0.73 0.47 0.32 | -0.02 -0.03 0.02 | 0.00 0.00 | -1.61 -1.62", "O3 | -1.28 0.68 -1.12 | -0.01 -0.01 0.01 | 0.00 0.00 | -1.56 -1.56", "O4 | 1.41 2.24 -1.28 | -0.06 -0.01 0.05 | 0.00 0.03 | -1.54 -1.55", "O5 | 1.21 -1.93 1.32 | 0.00 -0.01 0.01 | 0.00 0.00 | -1.45 -1.46", "O6 | 0.30 -0.15 2.85 | 0.00 -0.01 0.01 | 0.00 0.00 | -1.44 -1.44", "O7 | -1.47 -2.29 2.17 | 0.01 0.00 -0.01 | 0.00 0.00 | -1.47 -1.47", "O8 | -1.10 -1.94 -0.34 | 0.01 -0.01 -0.01 | 0.00 0.00 | -1.49 -1.49", "O9 | -1.87 0.27 1.74 | 0.00 0.00 0.00 | 0.00 0.00 | -1.49 -1.50", "Hf1 | 2.81 3.95 -2.11 | 0.02 -0.09 -0.03 | 0.00 0.36 | 2.78 2.50", "O10 | 2.10 3.29 -3.94 | 0.03 0.05 -0.07 | 0.00 0.02 | -1.36 -1.37", "O11 | 3.84 2.92 -0.48 | 0.03 -0.01 0.04 | 0.00 0.02 | -1.41 -1.43", "O12 | 1.13 5.03 -2.35 | -0.02 -0.03 0.00 | 0.00 0.01 | -1.36 -1.37", "Hf2 | 3.31 1.83 -4.72 | 0.01 0.01 0.04 | 0.00 0.11 | 2.77 2.70", "Hf3 | 5.09 1.38 -1.67 | -0.07 0.04 -0.02 | 0.00 0.17 | 2.76 2.66", "O13 | 4.42 2.86 -3.06 | 0.15 0.06 -0.07 | 0.00 0.05 | -1.41 -1.46", "Hf4 | 5.53 4.42 -4.28 | 0.00 0.01 -0.02 | 0.00 0.03 | 2.77 2.75", "O14 | 3.53 5.44 -0.71 | 0.01 -0.01 0.01 | 0.00 0.01 | -1.41 -1.41", "O15 | 6.28 -0.10 -2.39 | -0.01 0.01 0.00 | 0.00 0.00 | -1.36 -1.37", "O16 | 3.92 5.49 -3.30 | 0.03 0.03 -0.01 | 0.00 0.01 | -1.41 -1.41"]}, "curves_in_HSE06": {"columns": "x | Q in u½Å | the cell's energy in eV above its own minimum, of Al_Hf–Si_Hf(-1) | of Al_Hf–Si_Hf(-2). Brackets mark a point that the curve leaves out, as one charge's electrons are changing their state there or before it, and a dash one that wasn't obtained.", "points": ["-1.91 | -4.50 | 2.600 | (2.807)", "-1.40 | -3.30 | 1.399 | (1.635)", "-0.91 | -2.15 | 0.599 | (0.860)", "-0.44 | -1.03 | 0.139 | (0.420)", "0.00 | 0.00 | 0.000 | (0.289)", "0.25 | 0.59 | 0.045 | (0.238)", "0.50 | 1.18 | 0.182 | 0.124", "0.75 | 1.77 | 0.411 | 0.034", "1.00 | 2.36 | 0.734 | 0.000", "1.52 | 3.58 | 1.695 | 0.167", "1.97 | 4.64 | 2.864 | 0.616", "2.43 | 5.74 | 4.402 | 1.411", "2.91 | 6.87 | 6.339 | 2.610"]}, "host_crystal": {"primitive_cell_Å": ["5.1136 0.0000 -0.0068", "0.0000 5.1816 0.0000", "-0.8647 0.0000 5.2237"], "supercell_matrix": [[-1, 2, -1], [1, 2, 1], [2, -1, -1]], "nearest_image_Å": 12.4, "means_over_directions_in_r²SCAN": {"optical_permittivity": 4.55, "static_permittivity": 17.6, "mean_longitudinal_optical_phonon_meV": 83}, "masses_of_one_band_and_valley_in_HSE06": {"electron": {"density_of_states": 1.6, "harmonic_mean": 1.3}, "hole": {"density_of_states": 3.1, "harmonic_mean": 2.7}}}, "notes_on_the_results": {"notes_with_values_in_HSE06_unless_they_name_another_method": ["This Al_Hf–Si_Hf(-2) lies 0.22 eV above the lowest that was found at that charge, and so is metastable. The level between the two charges' lowest states is at 5.46 eV from the valence band's edge.", "Al_Hf–Si_Hf(-2) is never the lowest charge (a negative U), by at least 0.19 eV: -1 and -3 are equal at 5.27 eV from the valence band's edge.", "In r²SCAN the level lies outside the gap, so one of the two charges would give up its carrier to a band."]}, "run_times": ["HSE06 relaxation and search for lower electronic states in our DFT code, 4 runs (144 atoms): 30 to 58 s each on one H100.", "HSE06 in our DFT code: both charges' relaxations, the points of both curves, and the searches for lower electronic states (144 atoms): 248 s on one H100.", "HSE06 relaxation of the perfect supercell, and band edges in the primitive cell, in our DFT code (144 atoms): 19 s on one H200.", "HSE06 electron–phonon couplings with the band edges in our DFT code (144 atoms): 112 s on one H100.", "DD-r²SCAN in our DFT code: both charges' relaxations, the points of both curves, and the searches for lower electronic states (144 atoms): 342 s on one H100.", "DD-r²SCAN relaxation of the perfect supercell, and band edges in the primitive cell, in our DFT code (144 atoms): 17 s on one H200.", "HISS in our DFT code: both charges' relaxations, the points of both curves, and the searches for lower electronic states (144 atoms): 345 s on one H100.", "HISS relaxation of the perfect supercell, and band edges in the primitive cell, in our DFT code (144 atoms): 49 s on one H200.", "r²SCAN in our DFT code: both charges' relaxations, the points of both curves, and the searches for lower electronic states (144 atoms): 1,309 s on 32 vCPUs (Intel Xeon 6975P-C).", "r²SCAN relaxation of the perfect supercell, and band edges in the primitive cell, in our DFT code (144 atoms): 20 s on 32 vCPUs (AMD EPYC)."]}